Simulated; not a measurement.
{"formula": "La2GeSi3", "space_group": "Fmmm", "property": "orbital make-up of the electronic states", "method": {"name": "r²SCAN, with Löwdin's projections of the states", "program": "our DFT code", "known_error": "In our tests on 61 crystals, our DFT code and VASP agreed within 0.05 eV on a centre and 1 point on a share nine times in ten, but another choice of orbitals often changes a share by 10 to 60% of itself, and typically moves a centre by 0.1 eV, or by 0.3 for an early metal's d and 0.7 for a metal's p."}, "notes": ["Our DFT code projects the states on free atoms' orbitals, made orthogonal by Löwdin's method, and our own script averages over energy, so counts and shares are approximate.", "A shell's centre is the mean energy of the middle 80% of its filled states, over all its element's atoms, and its marks are the means around their 10% and 90% points. Its count includes its share of the bonds, so a formally empty shell has one too.", "Energies are from the Fermi level, and states are counted down to −12 eV, or −17 for La 5d, Ge 4s, Ge 4p and Si 3p. A shell may have gaps between its marks, so its centre is a mean and needn't be a level. Weight in a distant band can pull a mark far out, and the centre too.", "Densities of states are of both spins, and are converged to about 5%, except beside narrow peaks and in dips. Those at the Fermi level are averaged over about 0.1 eV, so beside a steep edge they take in its tail.", "The rest of the states lies in shells that aren't named, such as most elements' outer s, or in no orbital, as between the atoms. Most metals' empty p shells aren't projected on, so their neighbours' counts and shares take in part of that weight.", "The d shell of La is wide enough to take in part of the neighbours' states, so its weight in the filled states and at the Fermi level can be too high.", "The f shell of La is empty in the free atom, so its count is mixed in from other states, and its weight in the filled states and at the Fermi level depends much on the projection."], "caution": "The crystal's structure or ground state is in some doubt; see the notes after the results.", "values": {"filled_shells": {"La 5d": {"electrons_per_atom": 2.2, "centre_eV": -2.55, "lower_mark_eV": -8.4, "upper_mark_eV": -0.4}, "La 4f": {"electrons_per_atom": 0.2, "centre_eV": -1.29, "lower_mark_eV": -5.5, "upper_mark_eV": -0.1}, "Ge 4s": {"electrons_per_atom": 1.3, "centre_eV": -8.94, "lower_mark_eV": -11.1, "upper_mark_eV": -2.0}, "Ge 4p": {"electrons_per_atom": 2.7, "centre_eV": -3.58, "lower_mark_eV": -7.7, "upper_mark_eV": -1.0}, "Si 3p": {"electrons_per_atom": 2.7, "centre_eV": -3.75, "lower_mark_eV": -8.3, "upper_mark_eV": -1.1}}, "states_at_the_fermi_level_per_eV_per_atom": 0.66, "mean_states_per_eV_per_atom_in_ranges_from_the_fermi_level": {"−1.5 to 0 eV": 0.44, "−0.3 to 0 eV": 0.69, "0 to 0.3 eV": 0.57, "0 to 1.5 eV": 0.55}, "shares_at_the_fermi_level_percent": {"La 5d": 32, "Si 3p": 28, "La 4f": 11, "Ge 4p": 9, "Ge 4s": 3, "the rest": 16}, "states_at_the_fermi_level_per_eV_per_atom_of_its_element": {"La 5d": 0.64, "La 4f": 0.22, "Ge 4s": 0.13, "Ge 4p": 0.36, "Si 3p": 0.37}}, "structure": {"cell": {"a": 8.495, "b": 8.783, "c": 14.355}, "sites": [["La", "8f", 0.25, 0.25, 0.25], ["La", "8h", 0, 0.2482, 0], ["Ge", "8i", 0, 0, 0.3345], ["Si", "8i", 0, 0, 0.1625], ["Si", "16n", 0.2436, 0, 0.082]], "relaxed_in": "r²SCAN", "starting_structure": "a calculated one from the Alexandria database"}, "ground_state": {"method": "r²SCAN", "program": "our DFT code", "energy_above_hull_meV_per_atom": 51, "magnetic_order": "none"}, "notes_on_the_results": {"notes": ["Within 1.5 eV of the Fermi level the density of states, per eV and atom and averaged over about 0.1 eV, is highest (0.72) at −0.10 eV. Within 1.5 eV of the Fermi level it is lowest (0.29) at −0.60 eV.", "The remaining notes are on the crystal's structure and ground state.", "Another structure of this formula, one from OQMD in space group Imm2, lies 36 meV per atom below the crystal."]}, "run_times": {"this_property": ["Our DFT code, r²SCAN single point with density of states (12 atoms, 7×7×7 k-mesh, 12×12×12 k-mesh for the density of states): 64 s on 16 vCPUs (Intel Xeon)."]}}